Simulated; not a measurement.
{"formula": "V4Rh3Pt", "space_group": "Pmma", "property": "Bader charges", "method": {"name": "r²SCAN, with Bader's analysis of the density", "program": "our DFT code", "known_error": "In our tests on over 100 crystals, our DFT code's and VASP's mean charges of an element differed by 0.01 e in the median, and by about 0.3 e at most, in perchlorates, where our DFT code's match a calculation with all the electrons."}, "notes": ["Sites are numbered by element in the order of the structure's list, and are given only where an element's atoms differ by 0.05 e or more.", "A Bader charge is not an oxidation state: in a salt it's usually smaller, and in an alloy it also counts how the atoms share the space.", "Our own script averages the atoms' charges, and gives any maximum of the density on a bond between two like atoms of a non-metal or metalloid to those atoms.", "Electrons between the atoms, as in an electride, count as an atom's unless the density has a maximum there.", "The values leave out spin–orbit coupling.", "The remaining notes are on the crystal's structure and ground state.", "r²SCAN can give a metal moments that are too large, or that the real one lacks, and can choose the wrong order."], "caution": "The crystal's structure or ground state is in some doubt; see the notes after the results.", "structure": {"cell": {"a": 8.704, "b": 5.466, "c": 4.626}, "sites": [["V", "4g", 0, 0.2504, 0], ["V", "4k", 0.25, 0.2442, 0.3544], ["Rh", "2c", 0, 0, 0.5], ["Rh", "2e", 0.25, 0, 0.8655], ["Rh", "2f", 0.25, 0.5, 0.8621], ["Pt", "2d", 0, 0.5, 0.5]], "relaxed_in": "r²SCAN", "starting_structure": "a calculated one from the Alexandria database"}, "values": {"mean_charges_e": {"V": 1.08, "Rh": -0.98, "Pt": -1.38}, "charges_of_unlike_sites_e": {"Rh1": -0.94, "Rh2": -1.07, "Rh3": -0.95}, "mean_basin_volumes_Å3": {"V": 9.8, "Rh": 17.1, "Pt": 19.3}}, "ground_state": {"method": "r²SCAN", "program": "our DFT code", "energy_above_hull_meV_per_atom": 38, "magnetic_order": "antiferromagnetic"}, "notes_on_the_results": {"notes": ["The remaining notes are on the crystal's structure and ground state.", "In its magnetic order, a distortion shifts atoms by up to 0.02 Å, which is averaged out in the structure that is given."]}, "run_times": {"this_property": ["Our DFT code, r²SCAN single point with Bader charges (32 atoms, 240 k-points, spin-polarised): 5.5 min on 16 vCPUs (AMD EPYC)."]}}